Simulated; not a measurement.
{"formula": "Sb2S3", "space_group": "Pnma", "property": "relaxed structure and ground state", "method": {"name": "AM05", "program": "VASP 6.6.1", "in_general": "The crystal is relaxed with density functional theory in VASP, a plane-wave PAW code, using AM05, a GGA functional, with spin. DFT starts from a learned potential's guess (PET-MAD or PET-OMat) where that lies near the starting structure, and from the starting structure too where the guess goes far. A few collinear magnetic orders are tried wherever a moment survives, and the relaxation keeps the starting symmetry unless such an order lowers it. All this is at 0 K, for perfectly ordered crystals, without zero-point energy, spin–orbit coupling, a Hubbard U or long-range dispersion forces. VASP gives the energies, forces and stresses, and our own optimiser moves the atoms and the cell, with the stress corrected for the finite cutoff."}, "structure": {"cell": {"a": 11.716, "b": 3.826, "c": 11.028}, "sites": [["Sb", "4c", 0.0312, 0.25, 0.1731], ["Sb", "4c", 0.3542, 0.25, 0.968], ["S", "4c", 0.0457, 0.25, 0.6257], ["S", "4c", 0.2036, 0.25, 0.3115], ["S", "4c", 0.3746, 0.25, 0.5573]], "relaxed_in": "AM05", "starting_structure": "a measured one from the Crystallography Open Database", "before_relaxation": {"space_group": "Pnma", "cell": {"a": 11.314, "b": 3.837, "c": 11.234}, "sites": [["Sb", "4c", 0.0294, 0.25, 0.174], ["Sb", "4c", 0.3506, 0.25, 0.964], ["S", "4c", 0.0498, 0.25, 0.623], ["S", "4c", 0.2078, 0.25, 0.3081], ["S", "4c", 0.3751, 0.25, 0.5612]]}}, "values": {"volume_Å3_per_atom": 24.72, "density_g_per_cm3": 4.56, "band_gap_eV": 1.27, "least_direct_gap_eV": 1.32, "magnetic_order": "none"}, "measured": ["Measured at 293 K: a = 11.314 Å, b = 3.837 Å and c = 11.234 Å (Kyono et al., Physics and Chemistry of Minerals, 2002; COD 9007051). The relaxed volume is 1.4% larger. In the measured cell, the relaxed fractional coordinates put every atom within 0.07 Å of its measured place."], "notes_on_the_results": {"notes": ["Relaxed Sb₂S₃: space group Pnma, 20 atoms in the primitive cell, 24.72 Å³ per atom, 4.56 g/cm³", "Neighbours: Sb1 has 6 S (3 at 2.53 to 2.55 and 3 at 3.07 to 3.13 Å) [SbS₃ trigonal pyramid]. Sb2 has 5 S (1 at 2.47, 2 at 2.66 and 2 at 2.84 Å). S1 has 5 Sb (1 at 2.47, 2 at 2.84 and 2 at 3.07 Å). S2 has 3 Sb (1 at 2.53 and 2 at 2.66 Å). S3 has 3 Sb (2 at 2.55 and 1 at 3.13 Å, the nearest two 97° apart). The shortest Sb–Sb distance is 3.83 Å.", "The strongest bonds, judged by their lengths, form chains, and the shortest contact between those is Sb–S at 3.13 Å.", "Elemental S couldn't be calculated in AM05, so there is no formation energy.", "Magnetism: no moments survive from a start with parallel spins.", "Band gap (AM05): 1.27 eV, indirect, from a point near k = (0.33, 0, 0.17) to a point near k = (0, 0, 0.39). At their nearest, the two edges' k-points lie 0.22 Å⁻¹ apart. The least direct gap is 1.32 eV, at a point near k = (0, 0, 0.26). Here k is in the reciprocal axes of the conventional cell."]}, "run_times": {"this_calculation": ["VASP, AM05 single point (20 atoms, 12 k-points, spin-polarised, light settings): 2.2 min on 32 vCPUs (AMD EPYC).", "The learned potential PET-OMat, finite-difference Hessian to precondition DFT's relaxation, 2 runs (20 atoms): 8 to 10 s each on 4 vCPUs (AMD EPYC).", "VASP, AM05 relaxation, 2 runs (20 atoms): 3.4 min (40 k-points, 3 steps) and 7.2 min (12 k-points, 6 steps) on 32 vCPUs (AMD EPYC).", "VASP, AM05 single point with band energies (20 atoms, 20 k-points, bands at 115 k-points): 7.0 min on 32 vCPUs (Intel Xeon).", "Together these used 11 vCPU-hours."]}}